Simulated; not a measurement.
{"formula": "Al5P3Se3", "space_group": "Pmm2", "property": "vacancy", "of": {"defect": "P vacancy", "site": ["P", "1c", 0.5, 0, 0.7499], "charge": 0}, "method": {"name": "r²SCAN supercell, relaxed in a fixed cell", "program": "dft", "known_error": "In 25 pure metals the vacancy's energy was 0.3 eV from the measured one on average and up to 1.1 eV off, and five vacancies other than O's in compounds with a gap were 0.2 to 1.1 eV too low; no alloy or metallic compound was checked, and of magnetic compounds only two oxides, whose O vacancies were 0.3 and 0.9 eV too high."}, "notes": ["It is in a supercell of 66 atoms that repeats every 11.1 Å.", "In the compound the chemical potential of P is at most its element's, and wherever it is lower, the vacancy costs less by as much.", "Only the neutral defect was calculated, though in a crystal with a gap a charged one may cost less.", "An element's sites are numbered in the order in which the structure lists them.", "The remaining notes are on the crystal's structure and ground state.", "The gap in r²SCAN is typically 20 to 30% too narrow, by our tests."], "structure": {"cell": {"a": 3.866, "b": 11.598, "c": 5.53}, "sites": [["Al", "1a", 0, 0, 0], ["Al", "2g", 0, 0.3379, 0.0051], ["Al", "2h", 0.5, 0.1642, 0.4965], ["P", "1c", 0.5, 0, 0.7499], ["P", "2g", 0, 0.1679, 0.2482], ["Se", "1b", 0, 0.5, 0.2512], ["Se", "2h", 0.5, 0.3387, 0.7344]], "relaxed_in": "r²SCAN", "starting_structure": "a calculated one, made by putting other elements into a structure from the Materials Project or the Crystallography Open Database and relaxing it with the learned potential PET-OMat"}, "values": {"formation_energy_with_its_atom_put_in_its_element_eV": 4.42, "the_same_with_no_atom_moved_eV": 5.09, "element_as": "black P (space group Cmce; measured enthalpies usually start from red P or else from white P, which lies higher)", "change_of_net_moment_muB": 1.0}, "ground_state": {"method": "r²SCAN", "program": "dft", "energy_above_hull_meV_per_atom": 5, "magnetic_order": "none"}, "notes_on_the_results": {"notes": ["Of the sites that DFT relaxed, the cheapest is P1.", "Relaxing moves the nearest atoms: 4 Al by 0.02 to 0.35 Å inwards. The only distance that shortens by 0.4 Å or more, to under 3.6 Å, is Al–Al, from 3.81 to 2.84 Å.", "The crystal's gap in r²SCAN is 1.24 eV, and the vacancy leaves 1.0 empty states in it, about 0.8 eV above the valence band. Further empty levels lie down to about 0.3 eV under the conduction band, and its filled levels lie in the valence band or near it, so any electrons that it frees lie that low, which doesn't rule out a deep donor.", "A learned potential (PET-OMat) gave DFT its first guesses, and found no other low minimum by pushing the atoms around this vacancy. From the undistorted crystal, DFT reached the same energy. Also relaxed: P2 from a pushed guess, 0.40 eV higher (its largest move is Al's 0.75 Å, its shortest new contact is Al–Al at 3.06 Å and its highest filled level lies about 0.8 eV above the valence band); P2 from its first guess, 0.45 eV higher (its largest move is Al's 0.47 Å, its shortest new contact is Al–Al at 3.29 Å and its highest filled level lies about 0.5 eV above the valence band)."]}, "run_times": {"this_property": ["The learned potential PET-OMat, relaxations of a supercell with a vacancy (65 atoms, 2 defect positions): 43 s on 16 vCPUs (AMD EPYC).", "r²SCAN relaxation in a fixed cell, 10 runs (4 k-points): from 14 s (65 atoms, 7 steps) to 47 s (65 atoms, spin-polarised, 7 steps) on 16 vCPUs, summing to 4.2 min.", "r²SCAN single point, 12 runs (65 atoms, spin-polarised): from 14 s (4 k-points) to 53 s (3×3×3 k-mesh) on 16 vCPUs, summing to 5.1 min.", "r²SCAN single point, 3 runs: from 9 s (11 atoms, 24 k-points) to 76 s (65 atoms, 4 k-points) on 4 vCPUs (Intel Xeon), summing to 1.8 min.", "Together these used 2.8 vCPU-hours.", "Its runs, timed or not, include those on the perfect crystal, but not any shared ones behind its element's energy."]}}